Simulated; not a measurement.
{"formula": "Cu2GeTe3", "space_group": "Cc", "property": "band gap", "method": {"name": "HSE06, without phonons or spin–orbit coupling, but for the values that name the coupling", "program": "dft", "known_error": "In our tests on 80 compounds of Cu or Ag, HSE06 missed the measured gap by 0.35 eV on average, and was usually too narrow."}, "notes": ["HSE06's band edges were sought on its k-mesh, at points where the ground state's bands lie at or near their edges, and where its own levels pointed to a narrower gap. So a place that symmetry doesn't fix is usually taken from those bands, and is only rough.", "The change that spin–orbit coupling makes to the gap is from HSE06 made self-consistent with it.", "Coordinates of k are in the reciprocal axes of the conventional cell.", "The remaining notes are on the crystal's structure and ground state.", "r²SCAN+rVV10 puts Cu's and Ag's filled d levels too high, so such a compound's gap is typically 0.6 to 1.1 eV too narrow, and can close."], "caution": "Some of these results are doubtful; see the notes after them.", "structure": {"cell": {"a": 7.274, "b": 12.623, "c": 7.308, "beta": 109.35}, "sites": [["Cu", "4a", 0, 0.0837, 0], ["Cu", "4a", 0.0141, 0.2515, 0.5046], ["Ge", "4a", 0.0197, 0.4135, 0.0179], ["Te", "4a", 0.3741, 0.0887, 0.1259], ["Te", "4a", 0.3831, 0.2541, 0.6373], ["Te", "4a", 0.3995, 0.4152, 0.1312]], "relaxed_in": "r²SCAN+rVV10", "starting_structure": "a calculated one from the Open Quantum Materials Database"}, "values": {"band_gap_eV": 0.19, "gap_type": "indirect", "valence_top_at": "Γ", "conduction_bottom_at": "near k = (0.35, 1, −0.37)", "least_direct_gap_eV": 0.31, "least_direct_gap_at": "Γ", "band_gap_with_spin_orbit_eV": 0.0}, "ground_state": {"method": "r²SCAN+rVV10", "program": "dft", "energy_above_hull_meV_per_atom": 17, "band_gap_eV": 0.0, "band_gap_with_spin_orbit_eV": 0.0, "magnetic_order": "none"}, "notes_on_the_results": {"notes": ["With the coupling, any gap is under 0.05 eV."]}, "run_times": {"this_property": ["HSE06 single point with band energies, 9 runs (12 atoms): from 31 s (18 k-points, bands at 5 k-points) to 69 s (60 k-points, bands at 5 k-points) on 16 vCPUs (AMD EPYC), summing to 6.8 min.", "HSE06 single point, 3 runs (12 atoms): from 18 s (18 k-points) to 46 s (60 k-points) on 16 vCPUs (AMD EPYC), summing to 97 s.", "HSE06+SOC single point with band energies (12 atoms, 36 k-points, bands at 2 k-points): 8.5 min on 32 vCPUs (Intel Xeon).", "Together these used 6.8 vCPU-hours."]}}